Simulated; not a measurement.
{"step": "Al(CH3)2Cl* → Al(CH3)2* + Cl*", "covered_by": "Sc*, 12 in the cell, or 10.3 a nm²", "face": "Al₃Sc(111)", "about": "Part of a network of reactions for the thermal atomic layer deposition of Al3Sc on itself. The slab was cut from the crystal at rev-vdW-DF2's lattice (a = 4.094 Å), and is 7.3 Å thick, with its lowest 50% of atoms held and Al and Sc outermost. In rev-vdW-DF2 it had the lowest surface energy of 9 endings of 5 low-index faces that aren't polar, each in its smallest cell, at chemical potentials midway between those of the film's equilibria with its two neighbouring solids. In rev-vdW-DF2's tests of this slab with Cl, CO and an adatom, a finer k-mesh than the energies' moved an energy of adsorption by up to 0.03 eV (2.3%), a wider cell (where the site was the same) by 0.04 eV (2.8%), and more held layers by 0.11 eV (7.6%), where the percentages are of those energies' mean size.", "method": "Plane-wave PAW DFT in our DFT code. rev-vdW-DF2 made the structures and vibrations, from starts that learned potentials proposed, and r²SCAN+rVV10, optB88-vdW and RPBE are single points on those structures. optB88-vdW is close kin to rev-vdW-DF2, so their agreement shows little. RPBE has no dispersion, so it binds large fragments too weakly, to the slab and to each other. A star marks what is adsorbed. Energies are electronic, with no zero-point energy unless they say so. PET-MAD ran with D3 dispersion. The slab is Al48Sc16, with its lowest 32 atoms held, in a cell of 1.16 nm² by 27.5 Å, with a dipole correction. Its k-mesh is 2×2 shifted for structures and 3×3 shifted for energies, which are extrapolated from a Gaussian smearing of 0.2 eV. Each energy had a search for lower electronic states. rev-vdW-DF2's also tested for a magnet, and the other methods have spin only where it found one. But r²SCAN+rVV10, which favours magnets, was tried with spin on this layer in any case. In a bond or a structure the slab's atoms are marked (s) and the layer's (l), and z is from the slab's highest atom under the layer alone. Atoms count as bonded within 1.22 times the sum of their covalent radii plus 0.1 Å, and hollows of different stacking aren't told apart. Wavenumbers are with the slab held still, so by the reduced mass the stretch of a bond to one of its atoms is too low, by up to about half where that atom is much the lighter. The layer is held still too, so the stretch of a heavy atom's bond to one of its light atoms can be several times too low. The layer serves as the surface. Its atoms stay near their places in the lowest arrangement found in which all touch the slab, and none of the slab's moves by over about 1.8 Å. Each energy is taken against that layer alone. Whatever the equation names is added to the whole layer. Whether such a layer would form, or last at a process's temperature, isn't tested here. Each reactant and product is at its lowest found, in a cell of its own with the whole layer.", "the_layer_alone_in_rev-vdW-DF2": {"copies_by_their_bonds": {"Sc to 3 Al": 8, "Sc to 1 Sc": 4}, "contacts_of_bonding_length_between_copies": {"Sc–Sc": 36}}, "search": "The learned potential PET-MAD began 18 scans and 40 guesses with the bonds half made, and refined the lowest. DFT tried 3 of its lowest paths, and a lower one may exist. Moves between sites are taken to be faster than the step.", "known_errors": ["Against 15 barriers of small molecules on Ru, Rh, Ir and NiAl, derived from measurements (three are those of functionals that match molecular beams, one of them RPBE), the mean absolute error was 0.41 eV (46% of the mean size) in rev-vdW-DF2, 0.50 (55%) in r²SCAN+rVV10, 0.35 (39%) in optB88-vdW and 0.16 (18%) in RPBE. On average rev-vdW-DF2 put the 7 from the gas 0.56 eV (77%) too low, the 5 splittings on the surface 0.29 eV (31%) too low and the 3 recombinations 0.28 eV (22%) too high. In rev-vdW-DF2, 29 differences between them of over 0.2 eV (0.87 on average) were 58% off, and 86% had the right sign. So rev-vdW-DF2 missed our pass mark (0.2 eV and 25%, with differences under 50% off and 85% right in sign). RPBE met it. Trends between faces are barely tested. No measured case had a halogen, a precursor or a large ligand, or was on Mo or a silicide.", "In all 26 whole reactions that were checked against tabulated enthalpies (of metal halides, carbonyls and RuO₄), all four methods put the way from the gaseous precursor to the film too far uphill, by a mean 1.6 to 1.9 eV a molecule (47% to 57% of the mean size). Their spread doesn't show this error, and how it's shared among the steps is unknown.", "That check is of clean faces. Among spectators only two values were checked, water's binding among O on Ru and CO's barrier to burning among O on Rh (with 0.44 of a layer, against the measured 0.5), and the mean absolute error was 0.18 eV (20% of the mean size) in rev-vdW-DF2, 0.33 (37%) in r²SCAN+rVV10, 0.18 (21%) in optB88-vdW and 0.27 (30%) in RPBE. These are too few for a pass.", "A lower arrangement may exist. A fragment that is no step's reactant has seldom had such a start.", "Of 161 random states and tops on covered faces, a search twice as long from another seed found one lower by over 0.1 eV for 29 (18%), by 1.12 eV at most, and only a higher one for 25. It found one for 1 of the 2 that had none.", "In 14 random cases with no spin in the narrower cells, VASP's r²SCAN+rVV10 gave the saddles' heights over their two ends within 0.008 eV of this program's on average (1.0% of their mean size), and 0.04 eV at worst."], "outcome": "In DFT a rough band between a minimum of the reactants and one of the products showed no saddle above both, so the top is the highest minimum on it.", "top_above_the_reactants_eV": {"covered": {"rev-vdW-DF2": 0.17, "r²SCAN+rVV10": 0.24, "optB88-vdW": 0.16, "RPBE": 0.08, "range": "0.16 eV, 98% of their mean size (0.08 eV without RPBE)"}}, "top_above_the_free_molecule_eV": {"covered": {"rev-vdW-DF2": -2.84, "r²SCAN+rVV10": -3.02, "optB88-vdW": -2.89, "RPBE": -2.24, "range": "0.78 eV, 28% of their mean size (0.18 eV without RPBE)", "signs": "agree"}}, "rates": {"about": "By transition-state theory, at kT/h over the highest in free energy of the top and the two sides, with no tunnelling, diffusion or count of equivalent paths. Where two fragments meet, a constant is per site, and is to be multiplied by both coverages. The adsorbate's atoms vibrate harmonically on a rigid slab, with imaginary modes and those under 50 cm⁻¹ raised to that, which understates the entropy of what is loosely bound. They leave out the layer's own vibrations and the entropy of its arrangements. The products apart have no energy here, so no rise to them is counted.", "°C": [200, 300, 400], "forward": {"rev-vdW-DF2_zero_point_change_to_the_top_eV": -0.02, "rev-vdW-DF2_prefactor_over_the_top_at_300_°C_per_s": "9.2e+13", "log10_rate_constant_per_s": {"rev-vdW-DF2": [12.3, 12.7, 12.9], "r²SCAN+rVV10": [11.5, 12.0, 12.4], "optB88-vdW": [12.4, 12.7, 13.0], "RPBE": [13.0, 13.1, 13.1], "range": [1.5, 1.1, 0.7], "range_without_RPBE": [0.9, 0.7, 0.6]}}, "from_the_gas": {"about": "Of an ideal gas that is trapped at every collision, and then either leaves or takes this step, on 15 sites a nm².", "collisions_per_site_and_s_at_10_Pa": [8400.0, 7600.0, 7000.0], "log10_chance_per_collision": {"rev-vdW-DF2": [0.0, 0.0, 0.0], "r²SCAN+rVV10": [0.0, 0.0, 0.0], "optB88-vdW": [0.0, 0.0, 0.0], "RPBE": [0.0, 0.0, 0.0], "range": [0.0, 0.0, 0.0], "range_without_RPBE": [0.0, 0.0, 0.0]}}}, "in_rev-vdW-DF2": {"apart": {"Al(CH3)2Cl*": "Al to 4 Sc; C to 1 Sc (×2); Cl to 1 Sc", "Al(CH3)2*": "Al to 4 Sc; C to 1 Sc (×2)"}, "along_the_path": {"before": {"eV_against_the_top_on_the_structures_mesh": -0.16, "parting_Al1–Cl10_Å": 2.46, "bonded": "Al to 4 Sc; C to 1 Sc (×2); Cl to 1 Sc"}, "top": {"eV_against_the_top_on_the_structures_mesh": 0.0, "parting_Al1–Cl10_Å": 4.27, "bonded": "Al to 4 Sc; C to 1 Sc (×2); Cl to 1 Sc"}, "after": {"eV_against_the_top_on_the_structures_mesh": 0.0, "parting_Al1–Cl10_Å": 4.27, "bonded": "Al to 4 Sc; C to 1 Sc (×2); Cl to 1 Sc"}}, "at_the_top": {"bonds_to_the_slab_Å": {"Al1–Sc(l)": [2.67, 2.81, 2.82, 3.32], "C2–Sc(l)": [2.34], "C6–Sc(l)": [2.35], "Cl10–Sc(l)": [2.32]}, "own_bonds_Å": {"Al1–C2": 2.12, "Al1–C6": 2.12}, "bader_charge_e": -2.06, "bader_charges_e": {"Al1": 0.23, "C2": -0.77, "C6": -0.77, "Cl10": -0.73}, "work_function_eV": {"the_layer_alone": 3.72, "with_it": 3.77}, "wavenumbers_cm-1": "16i 24 84 90 123 143 224 240 253 279 317 327 428 473 501 562 589 609 1153 1162 1384 1395 1411 1415 2766 2776 2835 2841 3001 3005", "structure_Å": "Al1 0.00 0.00 4.54; C2 1.71 -0.61 5.65; H3 2.60 0.06 5.64; H4 2.06 -1.67 5.56; H5 1.32 -0.54 6.67; C6 -1.72 -0.52 5.67; H7 -2.59 0.18 5.62; H8 -1.34 -0.38 6.69; H9 -2.09 -1.57 5.64; Cl10 -0.67 4.05 5.72; Sc(l) -0.04 0.82 1.99; Sc(l) -0.03 -2.47 2.32; Sc(l) -2.51 -0.71 3.46; Sc(l) 2.48 -0.75 3.44; Sc(l) -0.04 3.68 3.52"}}, "notes": ["On the clean face's lowest proposed path DFT found no saddle, as it only falls towards the products, so there is no top to compare."], "doubts": ["Some of these results are doubtful; see the notes after them."], "notes_on_the_results": {"doubts": ["Al(CH3)2Cl* moves an atom of the slab or the layer by 0.91 Å, so it doesn't simply lie on the face as that was cut.", "Al(CH3)2Cl* has a moment in r²SCAN+rVV10 that differs from rev-vdW-DF2's by over 2 μB, so that energy may include the slab's own magnetism.", "Al(CH3)2Cl* had the program's warning on its electronic state: lower energy magnetic state.", "In rev-vdW-DF2 1 of 2 starts of Al(CH3)2Cl* didn't stay as they were. The lowest of those became Al(CH3)2* + Cl*, 0.30 eV below the given state, which may be short-lived.", "On PET-MAD 57 of 112 starts of Al(CH3)2Cl* broke up, so it may split as it lands. Its state is only the lowest that stayed whole.", "The top has a moment in r²SCAN+rVV10 that differs from rev-vdW-DF2's by over 2 μB, so that energy may include the slab's own magnetism.", "The layer alone has a moment in r²SCAN+rVV10 that differs from rev-vdW-DF2's by over 2 μB, so that energy may include the slab's own magnetism.", "Another path has a saddle in rev-vdW-DF2, at +0.47 eV from this top."]}, "run_times": ["a search for a fragment's layers with the learned potential PET-MAD (84 atoms): 1,214 s on 16 vCPUs (AMD EPYC).", "anneals by molecular dynamics, and relaxations with a learned potential, and not DFT (76 atoms): 94 s on one shared H100.", "relaxations with a learned potential, and not DFT (76 atoms): 1 s on one shared H100.", "rev-vdW-DF2 relaxation of a slab in our DFT code, 5 runs (76 atoms): 102 to 203 s each on 16 vCPUs (AMD EPYC).", "rev-vdW-DF2 single point on a slab in our DFT code, with a search for lower electronic states, 4 runs (76 to 86 atoms): 24 to 715 s each on 16 vCPUs (AMD EPYC, Intel Xeon).", "a search for a fragment's poses with the learned potential PET-MAD (86 atoms): 827 s on 16 vCPUs (AMD EPYC).", "a search for a step's saddles with the learned potential PET-MAD (86 atoms): 866 s on 16 vCPUs (Intel Xeon).", "rev-vdW-DF2 search for a saddle and its ends in our DFT code, with the learned potential PET-MAD choosing the steps (86 atoms): 1,576 s on 16 vCPUs (Intel Xeon).", "r²SCAN+rVV10 single point on a slab in our DFT code, with a search for lower electronic states, 4 runs (76 to 86 atoms): 164 to 2,993 s each on 16 vCPUs (AMD EPYC, Intel Xeon).", "optB88-vdW single point on a slab in our DFT code, with a search for lower electronic states, 2 runs (76 to 86 atoms): 48 to 55 s each on 16 vCPUs (AMD EPYC).", "RPBE single point on a slab in our DFT code, with a search for lower electronic states, 2 runs (76 to 86 atoms): 35 to 55 s each on 16 vCPUs (AMD EPYC, Intel Xeon).", "rev-vdW-DF2 force constants of an adsorbate by finite differences in our DFT code, 2 runs (86 atoms): 399 to 441 s each on 16 vCPUs (AMD EPYC, Intel Xeon)."]}